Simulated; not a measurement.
{"reaction": "[ZrCl₅(H₂O)]⁻ + Cl⁻ ⇌ [ZrCl₆]²⁻ + H₂O", "what": "Binding of Cl⁻, to give Zr(IV) with 6 × chloride, at a net charge of −2", "ligand": {"name": "chloride", "as_a_neutral_molecule": "HCl", "SMILES_without_its_movable_protons,_and_with_its_donors_numbered": "[Cl-:1]"}, "about": "An equilibrium in water at 25 °C and infinite dilution, of the sort that decides what wet etches, cleans and polishes dissolve and keep in solution. A complex here has one central atom, and is given in its lowest form found, with whatever number of bound waters that has. Ions and ligands are crossed to fill series, so many of these species would really precipitate, polymerise or react further, or form too slowly to be seen, and none of that is considered.", "series": ["Binding of Cl⁻, to give M(IV) with 6 × chloride, at a net charge of −2", "Binding of L, with a charge of −1, to give Zr(IV) with 6 × L, at a net charge of −2", "Binding of Cl⁻, to give Zr(IV) with n × chloride, at a net charge of +4 − n"], "method": {"solvent": "There are two models of the water, both inside a continuum. The fuller one gives each solute 12 explicit outer waters, beyond any that are bound to its centre. The other has no outer waters. The continuum has no hydrogen bonds, and hydrates small or highly charged ions too weakly, so without outer waters a reaction that neutralises charge is often too favourable by many powers of ten.", "structures": "The learned potential OrbMol-v2, with a cheap continuum and corrections from DFT, searched the number of bound waters, the donors, the protons' places, the shape and the conformation. The lowest forms were then relaxed in B3LYP-D4 by PySCF, in C-PCM water with SMD's radii, with def2-SVP on H to F, def2-TZVP on heavier atoms (less the main groups' f functions), and diffuse functions on N, chalcogens and halogens. They were ranked by their free energy in ωB97M-V, the main method, less 8 kJ/mol for each bound water, which is our estimate of its gain from outer waters. The lowest was given outer waters, as were any close second and any likely form with one or two more bound waters, which may last only among outer ones. The lowest of those was then taken, by that method and the potential's vibrations, or by DFT's own where those were in doubt. It's used in every method. The model with no outer waters uses the form from which that cluster was begun, which needn't be its own lowest. Except under its clusters, a species is described below as it is with no outer waters.", "outer_waters": "The learned potential searched about 250 arrangements of the outer waters on that form, and B3LYP-D4 relaxed the whole of the likeliest cluster in which the solute keeps its protons and ligands. Its vibrations are from one-sided differences of DFT's forces, less the potential's estimate of their anharmonic error. A solute X has the chemical potential of X(H₂O)₁₂, less that of (H₂O)₁₂ at a twelfth of the liquid's concentration. One minimum so stands for the liquid's many arrangements. Bound waters may come off as it relaxes, which leaves more than 12 outer ones, and those further ones are subtracted at water's own chemical potential. The solute's conformation isn't searched again among the waters, so it may keep an inner hydrogen bond that they would really open. A free ligand, or an ion with only water's ligands, usually has the mean of two or three independent searches. Any CCSD(T) value with outer waters is ωB97M-V's, plus what CCSD(T) changes in the reaction without them, in which each proton is for this counted as H₃O⁺ less H₂O. There is none if a species has another form among the waters.", "free_energies": "All methods share the terms for nuclear motion: a rigid rotor with B3LYP-D4's unscaled harmonic vibrations, from differences of its forces, with Grimme's free-rotor entropy for modes under about 100 cm⁻¹. Small imaginary wavenumbers, which waters' nearly free turns often give, count as real. The terms include the spin's multiplicity and the symmetry number, which for a complex and its clusters is that of its donors on the nearest ideal polyhedron, halved if it's chiral and its ligand isn't. A linear complex has the whole molecule's, if that is larger. Other forms, conformers and orbital degeneracy aren't counted. Solutes are at 1 mol/L, and water is the pure liquid.", "stand_ins": "So it searched again, with a closed-shell element standing in for the centre, for the forms and outer waters of [ZrCl₅(H₂O)]⁻, and for the forms and outer waters of [ZrCl₆]²⁻. DFT relaxed both results with the real element, and the second was taken if it was clearly lower or a new form.", "energies": "Final energies are single points by PySCF, in the def2-TZVPD basis with density fitting, in SMD's continuum of water at 25 °C, with SMD18's radii for Br and I and at least 2 Å for each metal. Elements past Kr have def2's scalar-relativistic core potentials, and there is no other relativity, no spin–orbit coupling and no counterpoise correction. The second continuum is C-PCM, with 1.2 times the van der Waals radii (1.32 Å for H, and at least 2.4 Å for metals) and no surface tensions. The values in a vacuum are on the same structures. There most ions with two or more negative charges don't bind their last electrons, which only the basis holds in. CCSD(T) is a composite estimate of its basis limit in a vacuum, with ωB97M-V's solvation energy added: Hartree–Fock in quadruple zeta, MP2's correlation extrapolated from triple and quadruple zeta (both by PySCF), and Psi4's DLPNO-CCSD(T) less its local MP2 in triple zeta, with its normal cut-offs, but for a tight one on pairs and looser ones on triples. The bases are jun-cc-pV(n+d)Z for H, B to F and Al to Cl, cc-pwCVnZ for the d block, and aug-cc-pwCVnZ less its highest diffuse shell for the heavier p block, with core potentials from Cu on. The d block's outer cores and the heavier p block's d shells are correlated, and other cores are frozen. On 14 small reactions of ours, the local approximation was 0.014 eV (0.6% of their mean size) from canonical CCSD(T) on average, and at most 0.04 eV (3%), and bound every complex a little too weakly. ", "water": "With outer waters, a water molecule's chemical potential is the step from (H₂O)₁₂ to (H₂O)₁₃, by the means of about 16 searches of each. Without them, it's that of one molecule in the continuum, at 55.34 mol/L.", "properties": "Charges, spins and Wiberg's bond orders are of ωB97M-V's orbitals in SMD, in intrinsic atomic orbitals that are built on the free atoms' Hartree–Fock orbitals. The frontier levels are that calculation's too, where the lowest empty one is often a diffuse state, and the dipole is about the centre of mass.", "tests": "Of 464 species that were searched again with twice the starts, 13 came out over 14 kJ/mol lower with outer waters, which is 2.5 powers of ten in a constant, and 13 as much higher. The largest fall was 25 kJ/mol. Of 925 searches of outer waters on ions that had several, 1 ended over 25 kJ/mol above their middle one, or the lower of two. Such a stray is left out, but wouldn't be noticed in a complex with a ligand, which nearly always has only one. In 189 reactions with no outer waters, ωB97M-V/def2-QZVPPD was 2.9 kJ/mol from the main method on average (4.2% of their free energies' mean size). In 189 reactions with no outer waters, ωB97M-V by Psi4 was 0.9 kJ/mol from the main method on average (1.3% of their free energies' mean size).", "runs": "The runs below include those on rival forms, whose warnings needn't apply to the forms that are used."}, "results": [{"model": "with 12 outer waters", "equation": "[ZrCl₅(H₂O)]⁻ + Cl⁻ ⇌ [ZrCl₆]²⁻ + H₂O", "known_error": "Against 553 binding constants that were measured, or follow from measured constants, ωB97M-V's values with 12 outer waters were 2.5 powers of ten off on average (50% of their mean size), with a mean error of +1.8. The other methods' average misses were: PBE0-D3(BJ) 3.3, r²SCAN-D4 2.9, CCSD(T) 2.5 (on 131). Between like-charged cases that differ only in the ion or the ligand, the 2741 changes were off by 67% of their measured mean size, and 92% of the 1754 of a power of ten or more had the right sign. Within one oxidation state, the 2708 changes were off by 67% of their measured mean size, and 92% of the 1736 of a power of ten or more had the right sign. The check of ωB97M-V, whose marks were 2 powers of ten, 50% and 85%, was missed. For the 270 with a ligand that we class, like this one, as binding by one donor, the mean error was +0.3, with a standard deviation of 1.9. For the 12 with this case's charges, the mean error was −0.8, with a standard deviation of 2.0. For the 8 with this ion, the mean error was −1.1, with a standard deviation of 2.5. For the 39 with this ligand, the mean error was −1.0, with a standard deviation of 2.0.", "scatter": "Independent searches of one solute's outer waters scatter by about 6 kJ/mol, which here is a standard deviation of about 1.5 in the value.", "log₁₀ K of binding": {"ωB97M-V": -5.7, "PBE0-D3(BJ)": -6.4, "r²SCAN-D4": -6.5, "CCSD(T)": -4.8}, "agreement": "The 4 methods agree in sign, and span 1.7, or 30% of ωB97M-V's value. They share the structures and the model of the water, whose errors aren't in that spread."}, {"model": "with no outer waters", "equation": "[ZrCl₅(H₂O)]⁻ + Cl⁻ ⇌ [ZrCl₆]²⁻ + H₂O", "known_error": "Against 553 binding constants that were measured, or follow from measured constants, ωB97M-V's values with no outer waters were 9.3 powers of ten off on average (185% of their mean size), with a mean error of +9.3. The other methods' average misses were: PBE0-D3(BJ) 10.0, r²SCAN-D4 10.1, LC-ωPBE-D3(BJ) 10.4, CCSD(T) 9.1 (on 188). Between like-charged cases that differ only in the ion or the ligand, the 2741 changes were off by 121% of their measured mean size, and 93% of the 1754 of a power of ten or more had the right sign. Within one oxidation state, the 2708 changes were off by 120% of their measured mean size, and 93% of the 1736 of a power of ten or more had the right sign. The check of ωB97M-V, whose marks were 2 powers of ten, 50% and 85%, was missed. For the 270 with a ligand that we class, like this one, as binding by one donor, the mean error was +6.9, with a standard deviation of 5.1. For the 12 with this case's charges, the mean error was +3.5, with a standard deviation of 5.4. For the 8 with this ion, the mean error was +14.1, with a standard deviation of 4.7. For the 39 with this ligand, the mean error was +8.3, with a standard deviation of 4.2.", "log₁₀ K of binding": {"ωB97M-V": 4.5, "PBE0-D3(BJ)": 4.8, "r²SCAN-D4": 4.5, "LC-ωPBE-D3(BJ)": 5.0, "CCSD(T)": 5.5}, "agreement": "The 5 methods agree in sign, and span 1.0, or 22% of ωB97M-V's value. They share the structures and the model of the water, whose errors aren't in that spread.", "in_another_continuum": {"ωB97M-V in C-PCM": 3.2}}], "free_energy's_parts_kJ_per_mol": {"ωB97M-V energy in a vacuum": 159.4, "ωB97M-V SMD solvation": -188.9, "B3LYP-D4 nuclear motion, with spin and symmetry": 3.7, "total with no outer waters": -25.8, "ωB97M-V change to the model with outer waters": 58.5, "total with 12 outer waters": 32.7}, "species": [{"species": "[ZrCl₅(H₂O)]⁻", "spin": "singlet", "coordination_number": 6, "shape": "octahedral", "opposite_each_other": ["Cl and Cl", "Cl and Cl", "Cl and H₂O"], "bonds_to_the_centre": [{"donor": "Cl", "B3LYP-D4_lengths_Å": [2.424, 2.47, 2.471, 2.48, 2.484], "ωB97M-V_bond_orders": [0.88, 0.76, 0.76, 0.74, 0.74]}, {"donor": "H₂O", "B3LYP-D4_lengths_Å": [2.292], "ωB97M-V_bond_orders": [0.32]}], "ωB97M-V_charges_e": {"Zr": 1.2, "Cl, on average": -0.48, "H₂O": 0.2}, "most_positive_proton": {"on": "O", "ωB97M-V_charge_e": 0.445, "B3LYP-D4_bond_length_Å": 0.972}, "ωB97M-V_levels_eV": {"highest filled": -9.938, "lowest empty": 0.165}, "ωB97M-V_dipole_D": 7.78, "ωB97M-V_SMD_solvation_energy_kJ_per_mol": -224.4, "CCSD_T1_diagnostic": 0.0149, "B3LYP-D4_zero_point_energy_kJ_per_mol": 76.7, "symmetry_number": 4, "searched": {"relaxations by the learned potential": 704, "constitutions ranked by DFT": 25, "forms that DFT began to relax": 11}, "its_clusters_with_outer_waters": [{"hydrogen_bonds_given_to_the_outer_waters": 2, "hydrogen_bonds_taken_from_them": 6, "ωB97M-V_charge_on_them_e": 0.05, "B3LYP-D4_bonds_to_the_centre_Å": {"Cl": [2.445, 2.485, 2.491, 2.505, 2.506], "H₂O": [2.157]}, "ωB97M-V_chemical_potential_less_that_with_no_outer_waters_kJ_per_mol": -5.7}]}, {"species": "Cl⁻", "spin": "singlet", "ωB97M-V_most_negative_donor's_charge_e": -1.0, "ωB97M-V_levels_eV": {"highest filled": -8.9, "lowest empty": 2.17}, "ωB97M-V_dipole_D": 0.0, "ωB97M-V_SMD_solvation_energy_kJ_per_mol": -269.7, "CCSD_T1_diagnostic": 0.0066, "B3LYP-D4_zero_point_energy_kJ_per_mol": 0.0, "symmetry_number": 1, "its_clusters_with_outer_waters": [{"hydrogen_bonds_given_to_the_outer_waters": 0, "hydrogen_bonds_taken_from_them": 4, "ωB97M-V_charge_on_them_e": -0.25, "ωB97M-V_chemical_potential_less_that_with_no_outer_waters_kJ_per_mol": -32.2}, {"hydrogen_bonds_given_to_the_outer_waters": 0, "hydrogen_bonds_taken_from_them": 4, "ωB97M-V_charge_on_them_e": -0.27, "ωB97M-V_chemical_potential_less_that_with_no_outer_waters_kJ_per_mol": -30.5}, {"hydrogen_bonds_given_to_the_outer_waters": 0, "hydrogen_bonds_taken_from_them": 4, "ωB97M-V_charge_on_them_e": -0.26, "ωB97M-V_chemical_potential_less_that_with_no_outer_waters_kJ_per_mol": -31.9}]}, {"species": "[ZrCl₆]²⁻", "spin": "singlet", "coordination_number": 6, "shape": "octahedral", "bonds_to_the_centre": [{"donor": "Cl", "B3LYP-D4_lengths_Å": [2.502, 2.502, 2.502, 2.502, 2.502, 2.502], "ωB97M-V_bond_orders": [0.71, 0.71, 0.71, 0.71, 0.71, 0.71]}], "ωB97M-V_charges_e": {"Zr": 1.14, "Cl, on average": -0.52}, "ωB97M-V_levels_eV": {"highest filled": -9.668, "lowest empty": 0.441}, "ωB97M-V_dipole_D": 0.01, "ωB97M-V_SMD_solvation_energy_kJ_per_mol": -652.2, "CCSD_T1_diagnostic": 0.0145, "B3LYP-D4_zero_point_energy_kJ_per_mol": 15.8, "B3LYP-D4_symmetric_stretch_of_the_bonds_to_the_centre_cm⁻¹": 305, "symmetry_number": 24, "searched": {"relaxations by the learned potential": 704, "constitutions ranked by DFT": 13, "forms that DFT began to relax": 3}, "B3LYP-D4_harmonic_wavenumbers_cm⁻¹": "75 76 79 140 140 140 140 141 141 232 232 266 267 267 305", "B3LYP-D4_atoms_Å": "Zr 0.000 0.000 0.000; Cl 1.396 1.380 1.551; Cl -1.396 -1.380 -1.552; Cl -0.837 -1.338 1.941; Cl 1.900 -1.602 -0.284; Cl -1.901 1.601 0.284; Cl 0.837 1.337 -1.941", "its_clusters_with_outer_waters": [{"hydrogen_bonds_given_to_the_outer_waters": 0, "hydrogen_bonds_taken_from_them": 5, "ωB97M-V_charge_on_them_e": -0.22, "B3LYP-D4_bonds_to_the_centre_Å": {"Cl": [2.462, 2.465, 2.5, 2.502, 2.514, 2.544]}, "ωB97M-V_chemical_potential_less_that_with_no_outer_waters_kJ_per_mol": 12.2}], "the_first_cluster's_B3LYP-D4_atoms_Å": "Zr 0.000 0.000 0.000; Cl 1.866 1.150 1.232; Cl -1.762 -1.209 -1.229; Cl -0.313 -1.502 1.973; Cl 1.712 -1.637 -0.928; Cl -1.620 1.615 0.912; Cl 0.429 1.482 -1.970; O 3.810 -6.874 2.950; H 3.340 -6.004 2.913; H 4.375 -6.823 3.735; O 4.440 -3.367 0.644; H 4.394 -2.471 1.068; H 3.955 -3.272 -0.190; O 2.816 -6.258 -1.126; H 2.154 -5.696 -0.665; H 3.608 -6.241 -0.545; O 4.214 -0.966 1.900; H 4.985 -0.418 1.620; H 3.447 -0.467 1.557; O 2.616 -4.485 2.418; H 3.295 -4.146 1.787; H 2.466 -3.719 3.020; O 5.105 -6.139 0.565; H 4.735 -6.473 1.414; H 5.058 -5.167 0.654; O 3.699 2.026 -2.098; H 4.076 1.119 -1.988; H 2.736 1.899 -2.015; O 6.073 0.632 0.694; H 7.023 0.760 0.835; H 5.674 1.536 0.598; O 0.913 -4.656 0.238; H 1.404 -4.605 1.092; H 0.999 -3.759 -0.130; O 4.718 2.960 0.270; H 3.978 2.920 0.895; H 4.315 2.698 -0.598; O 2.368 -2.077 3.789; H 3.121 -1.661 3.322; H 1.585 -1.754 3.305; O 4.776 -0.462 -1.547; H 5.292 -0.192 -0.755; H 3.969 -0.878 -1.196"}], "run_times": ["a search by a learned potential (OrbMol-v2, with a cheap continuum), with single points by B3LYP-D4 in C-PCM water in PySCF, 3 runs (3 to 18 atoms): 18 to 144 s each on 8 vCPUs (AMD EPYC).", "relaxation of the likeliest forms by B3LYP-D4 in C-PCM water, in PySCF, 4 runs (7 to 12 atoms): 37 to 269 s each on 8 vCPUs (AMD EPYC).", "a search by a learned potential (OrbMol-v2, with a cheap continuum), with single points and forces by B3LYP-D4 in C-PCM water in PySCF, 2 runs (13 to 18 atoms): 92 to 162 s each on 8 vCPUs (AMD EPYC).", "a search by a learned potential (OrbMol-v2, with a cheap continuum and a closed-shell stand-in for the centre), with single points and forces by B3LYP-D4 in C-PCM water in PySCF, 4 runs (12 to 16 atoms): 129 to 168 s each on 8 vCPUs (AMD EPYC).", "relaxation of the likeliest forms by B3LYP-D4 in C-PCM water, in PySCF (3 atoms): 17 s on 4 vCPUs (AMD EPYC).", "vibrations by B3LYP-D4 in C-PCM water, in PySCF (3 atoms): 5 s on 4 vCPUs (AMD EPYC).", "def2-TZVPD single points in PySCF, in four functionals in SMD water, and in ωB97M-V also in C-PCM and a vacuum, 5 runs (1 to 9 atoms): 9 to 215 s each on 4 vCPUs (AMD EPYC).", "vibrations by B3LYP-D4 in C-PCM water, in PySCF, 2 runs (7 to 9 atoms): 78 to 105 s each on 16 vCPUs (AMD EPYC).", "a search for forms with more bound waters by a learned potential (OrbMol-v2, with a cheap continuum), with single points by B3LYP-D4 in C-PCM water in PySCF, 2 runs (13 to 15 atoms): 59 to 91 s each on 8 vCPUs (AMD EPYC).", "a search of outer waters by a learned potential (OrbMol-v2, with a cheap continuum), 5 runs (37 to 45 atoms): 419 to 662 s each on 32 vCPUs (AMD EPYC).", "relaxation with outer waters by B3LYP-D4 in C-PCM water, in PySCF, 7 runs (37 to 45 atoms): 310 to 1,045 s each on 16 vCPUs (AMD EPYC, Intel Xeon).", "a search of outer waters by a learned potential (OrbMol-v2, with a cheap continuum), with a closed-shell stand-in for the centre, 2 runs (43 to 45 atoms): 549 to 788 s each on 32 vCPUs (AMD EPYC, Intel Xeon).", "vibrations with outer waters by B3LYP-D4 in C-PCM water, in PySCF, 7 runs (37 to 45 atoms): 642 to 1,794 s each on 32 vCPUs (AMD EPYC, Intel Xeon).", "def2-TZVPD single points in PySCF, in three functionals in SMD water, 2 runs (43 to 45 atoms): 737 to 741 s each on 16 vCPUs (AMD EPYC).", "single point by B3LYP-D4 in C-PCM water, in PySCF (1 atoms): 11 s on 4 vCPUs (AMD EPYC).", "def2-TZVPD single points in PySCF, in three functionals in SMD water, 3 runs (37 atoms): 535 to 639 s each on 8 vCPUs (AMD EPYC, Intel Xeon)."]}